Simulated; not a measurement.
{"formula": "La2OSe2", "space_group": "Pnma", "property": "surface energy and band edges", "of": {"face": "(0 0 1)", "termination": "Se, with La at 1.84 Å, La at 2.15 Å, O at 2.66 Å, Se at 3.28 Å and Se at 3.68 Å beneath it as cut"}, "method": {"name": "r²SCAN+rVV10 on a slab, with HSE06 for the band edges that are marked so", "program": "dft", "known_error": "In our tests on ten faces, ionisation energies were on average 0.4 eV off in HSE06 and 0.8 in r²SCAN, and up to 1.1 and 1.7 too low (MgO), and seven faces' affinities 0.3 and 0.4 eV off on average, and up to 0.9 and 1.2; the surface energy is untested."}, "notes": ["The band edges are the crystal's own, and leave out the face's states in the gap.", "The cut isn't flat, but goes round some atoms.", "The cut breaks 14.6 La–Se (3.02 to 3.27 Å) bonds per nm², for the two new faces together.", "The slab is bare and stoichiometric. A learned potential (PET-OMat) chose its cut and starting positions, from which r²SCAN+rVV10 relaxed it, with its middle held. A reconstruction may have been missed.", "The remaining notes are on the crystal's structure and ground state.", "The gap in r²SCAN+rVV10 is typically 20 to 30% too narrow, by our tests."], "caution": "Some of these results are doubtful; see the notes after them.", "structure": {"cell": {"a": 16.381, "b": 4.173, "c": 7.355}, "sites": [["La", "4c", 0.0367, 0.25, 0.2003], ["La", "4c", 0.1686, 0.25, 0.7588], ["O", "4c", 0.0329, 0.25, 0.8697], ["Se", "4c", 0.3265, 0.25, 0.5463], ["Se", "4c", 0.3953, 0.25, 0.008]], "relaxed_in": "r²SCAN+rVV10", "starting_structure": "a calculated one from the Alexandria database", "slab": {"atoms": 60, "thickness_A": 22.1, "surface_cell": {"a": 4.17, "b": 16.38, "gamma": 90.0}}}, "values": {"surface_energy_J_per_m2": 0.78, "ionisation_energy_eV": 6.02, "electron_affinity_eV": 3.91, "ionisation_energy_hse06_eV": 6.28, "electron_affinity_hse06_eV": 3.73, "gap_at_face_eV": 1.95, "filled_surface_states_above_valence_top_eV": 0.16, "tensile_surface_stress_averaged_over_directions_N_per_m": -0.3, "outer_atoms_move_out_from_slab_middle_A": {"Se": -0.16}}, "ground_state": {"method": "r²SCAN+rVV10", "program": "dft", "energy_above_hull_meV_per_atom": 5, "magnetic_order": "none"}, "notes_on_the_results": {"notes": ["The surface stress isn't converged with thickness: a thinner slab gives 0.1 N/m.", "The remaining notes are on the crystal's structure and ground state.", "Another structure of this formula, one from the Materials Project in space group P2_1/c, lies 5 meV per atom below the crystal."]}, "run_times": {"this_property": ["The learned potential PET-OMat, first guess at the structure, which DFT may not use (20 atoms): 8 s on 4 vCPUs (AMD EPYC).", "The learned potential PET-OMat, screening and relaxations of candidate slabs, 3 runs (at most 128 atoms): from 75 s (1 face) to 8.3 min (14 faces) on 16 vCPUs (AMD EPYC), summing to 11 min.", "r²SCAN+rVV10 relaxation in a fixed cell, 6 runs (cell with vacuum): from 23 s (20 atoms, 12 k-points, 6 steps) to 97 s (60 atoms, 4 k-points, 7 steps) on 16 vCPUs, summing to 4.9 min.", "r²SCAN+rVV10 single point, 6 runs: from 39 s (20 atoms, 6 k-points, cell with vacuum) to 79 s (40 atoms, 3 k-points, cell with vacuum) on 4 vCPUs (Intel Xeon), summing to 5.9 min.", "r²SCAN+rVV10 single point, 6 runs (cell with vacuum): from 15 s (40 atoms, 3 k-points) to 72 s (40 atoms, 10 k-points) on 16 vCPUs (Intel Xeon), summing to 4.8 min.", "r²SCAN+rVV10 single point with band energies, 3 runs (cell with vacuum): from 2.0 min (40 atoms, 15 k-points, bands at 26 k-points) to 4.0 min (60 atoms, 10 k-points, bands at 21 k-points) on 16 vCPUs (Intel Xeon), summing to 9.3 min.", "r²SCAN+rVV10 single point with band energies, 2 runs (20 atoms, bands at 1 k-point): 36 s (24 k-points) and 39 s (18 k-points) on 4 vCPUs (Intel Xeon).", "HSE06 single point (20 atoms, 24 k-points): 50 s on 32 vCPUs (Intel Xeon).", "HSE06 single point, 3 runs (cell with vacuum): from 74 s (20 atoms, 6 k-points) to 3.2 min (40 atoms, 3 k-points) on 16 vCPUs (Intel Xeon), summing to 6.3 min.", "Together these used 11 vCPU-hours.", "These runs were for 3 cuts of its faces together."]}}